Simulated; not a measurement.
{"formula": "Tb2DyYN4", "space_group": "P2/m", "property": "refractive index and optical absorption", "method": {"name": "r²SCAN by independent particles, moved to HSE06's gap, without excitons, local fields, phonons or spin–orbit coupling", "program": "our DFT code", "known_error": "We have no test with 4f electrons held in the core, and in our tests on 54 other crystals with direct gaps over 1.2 eV, it missed the refractive index measured below the gap by 3% on average."}, "notes": ["The onsets share the error of HSE06's gap. In our tests on six semiconductors with 4f electrons in the core, HSE06's gap was narrower than the measured one, mostly an edge of absorption, by 0.35 eV on average and by up to 0.6.", "The remaining notes are on the crystal's structure and ground state.", "Tb and Dy are calculated as trivalent, with their 4f electrons held in the core, so those moments and levels are left out. Their PAW files are pslibrary's, regenerated with an added f projector that was set by agreement with VASP."], "caution": "Some of these results are doubtful; see the notes after them.", "structure": {"cell": {"a": 6.013, "b": 3.471, "c": 6.012, "beta": 109.47}, "sites": [["Tb", "1a", 0, 0, 0], ["Tb", "1f", 0, 0.5, 0.5], ["Dy", "1e", 0.5, 0.5, 0], ["Y", "1g", 0.5, 0, 0.5], ["N", "2m", 0.2515, 0, 0.7507], ["N", "2n", 0.2513, 0.5, 0.2502]], "relaxed_in": "r²SCAN", "starting_structure": "a calculated one from the Alexandria database"}, "values": {"refractive_index_at_long_wavelengths": 3.1, "electronic_permittivity": 9.6, "refractive_index_at_589_nm": 2.9, "birefringence_at_long_wavelengths": 0.002, "birefringence_at_589_nm": 0.004, "abbe_number": null, "onset_of_direct_absorption_at_1_per_μm_eV": 1.18, "onset_above_band_gap_eV": 0.3, "onset_of_direct_absorption_at_10_per_μm_eV": 1.32, "direct_absorption_at_589_nm_per_μm": 21, "efficiency_of_an_ideal_solar_cell_0.5_μm_thick_by_direct_absorption_percent": 22.7}, "ground_state": {"method": "r²SCAN", "program": "our DFT code", "energy_above_hull_meV_per_atom": 1, "magnetic_order_without_4f_moments": "none"}, "notes_on_the_results": {"notes": ["Every transition is moved up by 0.49 eV, which makes the least direct gap 0.88 eV, as in HSE06. That is also its band gap.", "The transition across r²SCAN's least direct gap, at Γ, is weak: its Kane energy 2|p|²/m is 0.01 eV, as a mean over polarisations. That is summed over the 3 transitions within about 0.03 eV of the lowest. The first transition at that point whose mean Kane energy is 1 eV or more lies 0.35 eV higher.", "The polarisations' onsets lie close together: their spread, from where one reaches 1 per μm to where all do, is 0.01 eV.", "Up to 8 eV, the mean ε₂, smoothed by 0.1 eV, has a peak of 6.3 at 1.6 eV.", "Light of 589 nm lies above the direct gap, so the index there is the real part of a complex one, which we haven't tested and which can change fast with the wavelength. The mean index doesn't rise from 656 nm to 486, where it is 3.04 and 2.72, so it has no Abbe number.", "Sunlight (AM1.5G) offers 52.1 mA/cm² above the band gap of 0.88 eV, of which a film 500 nm thick on a mirror, with no reflection at its front, absorbs 41.9. With only the radiative loss of a perfect absorber with that gap, a film's efficiency would be 22.7%. That is as uncertain as the absorption near the edge.", "The shift exceeds the gap that it corrects, so the strength of the absorption near the edge is uncertain. The 4f electrons of Tb and Dy are held in the core, so every transition from or to them is missing, and the real crystal can absorb light below these onsets.", "The remaining notes are on the crystal's structure and ground state.", "In r²SCAN, a gap as narrow as this crystal's is often half the real one, or less."]}, "run_times": {"this_property": ["Our DFT code, HSE06 single point with band energies (8 atoms, 128 k-points, bands at 1 k-point): 59 s on 16 vCPUs (Intel Xeon).", "Our DFT code, r²SCAN single point with independent-particle optics (8 atoms, 250 k-points, 78 bands, k·p interpolation between the k-points): 76 s on 4 vCPUs (Intel Xeon).", "Our DFT code, r²SCAN single point with independent-particle optics (8 atoms, 250 k-points, 1 k-point for the optics, 30 empty bands): 25 s on 4 vCPUs (Intel Xeon).", "Together these used 22 vCPU-minutes."]}}